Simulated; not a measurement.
{"formula": "KLi4Ag3F12", "space_group": "Im-3", "property": "relaxed structure and formation energy", "method": {"name": "r²SCAN", "program": "dft", "known_error": "On oxides and halides in our tests, it missed measured formation enthalpies by 0.07 eV per atom and volumes by 1% on average. Its competing phases and elements may have used any of our builds. Put on one zero, their energies agreed within 0.13 meV per atom in nine of ten, but about one magnetic run in fifty ended in another state."}, "notes": ["A learned potential took the relaxation's first steps, and DFT finished it. No distortion of lower symmetry was looked for, except any that an order of spins or orbitals brings, so the crystal may be unstable against one.", "The hull is built from a list of measured and predicted phases of these elements, in the same method. Most of those were relaxed by a learned potential and then loosely by DFT, which in a few left the potential's cell as it was.", "In our tests the cohesive energies of 22 transition metals missed by 0.4 eV per atom on average, and a compound carries its elements' errors in proportion.", "The states at the Fermi level are averaged over about 0.1 eV.", "The formation energy is relative to bcc K, bcc Li, fcc Ag and F₂ molecules.", "Our list of phases has no other structure of this formula, so none was compared.", "Without a U, r²SCAN can turn an insulating oxide or halide with moments into a metal.", "r²SCAN can give a metal moments that are too large, or that the real one lacks, and can choose the wrong order."], "caution": "Some of these results are doubtful; see the notes after them.", "values": {"formation_energy_eV_per_atom": -2.246, "energy_above_hull_meV_per_atom": 0, "cohesive_energy_eV_per_atom": 3.56, "band_gap_eV": 0.0, "states_at_fermi_level_per_eV_per_atom": 0.76, "unenhanced_sommerfeld_coefficient_mJ_per_K2_per_mol_of_atoms": 1.8, "density_g_per_cm3": 4.59, "volume_Å3_per_atom": 11.2, "magnetic_order": "ferromagnetic", "kind_of_order_is_decided_in_this_method": false, "net_moment_μB_per_formula_unit": 2.0, "dimensions_of_bonding": 3, "is_polar": false, "nearest_neighbours_Å": {"Li–F": 2.02, "Ag–F": 2.04, "K–F": 2.75}, "neighbours": {"K": "12 F at 2.75 Å [KF₁₂ icosahedron]", "Li": "6 F at 2.02 Å [LiF₆ octahedron]", "Ag": "8 F (4 at 2.04 and 4 at 2.82 Å) [AgF₄ square; 4 more F at 3.37 Å]", "F": "2 Li at 2.02 Å, 2 Ag at 2.04 and 2.82 Å and 1 K at 2.75 Å"}, "shortest_distances_of_other_pairs_Å": {"K–Li": 3.31, "Li–Ag": 3.31, "K–Ag": 3.83, "Li–Li": 3.83, "Ag–Ag": 3.83}, "lowest_mixture_of_other_formulas": [{"formula": "LiF", "space_group": "Fm-3m", "share_of_atoms": 0.4, "formation_energy_eV_per_atom": -3.171, "structure_is_from": "the Materials Project"}, {"formula": "AgF2", "space_group": "Pbca", "share_of_atoms": 0.3, "formation_energy_eV_per_atom": -1.328, "structure_is_from": "the Materials Project"}, {"formula": "KAgF4", "space_group": "I4/mcm", "share_of_atoms": 0.3, "formation_energy_eV_per_atom": -1.927, "structure_is_from": "the Materials Project"}], "energy_above_that_mixture_meV_per_atom": -1}, "structure": {"cell": {"a": 7.651}, "sites": [["K", "2a", 0, 0, 0], ["Li", "8c", 0.25, 0.25, 0.25], ["Ag", "6b", 0, 0.5, 0.5], ["F", "24g", 0, 0.186, 0.3081]], "relaxed_in": "r²SCAN", "before_relaxation": {"source": "a calculated one from the Alexandria database", "space_group": "Im-3", "cell": {"a": 7.844}, "sites": [["K", "2a", 0, 0, 0], ["Li", "8c", 0.25, 0.25, 0.25], ["Ag", "6b", 0, 0.5, 0.5], ["F", "24g", 0, 0.1838, 0.3088]]}}, "notes_on_the_results": {"notes": ["Through its 6 F, Li shares edges with 6 Ag, and corners with 6 Li (Li–F–Li 142°). Through its 8 F, Ag shares edges with 8 Li and 4 Ag. That count leaves out K.", "The relaxed crystal is itself among the listed phases, one from Alexandria.", "The magnetic order is undecided, since the lowest states are too close to rank with confidence.", "Any gap is under 0.05 eV. Its Fermi level lies less than 0.1 eV above a gap of about 1.0 eV, with 2 electrons between them for every 20 atoms, and less than 0.1 eV below a gap of about 0.9 eV, with 1 hole between them for every 20 atoms."]}, "run_times": {"relaxation_and_ground_state": ["The learned potential PET-MAD, first guess at the structure, which DFT may not use (20 atoms): 11 s on 4 vCPUs (AMD EPYC).", "r²SCAN single point, 4 runs (20 atoms): from 7 s (5×5×5 k-mesh, light settings) to 15 s (4×4×4 k-mesh, spin-polarised) on 4 vCPUs (Intel Xeon), summing to 47 s.", "r²SCAN single point, 6 runs (spin-polarised): from 11 s (20 atoms, 8×8×8 k-mesh) to 37 s (40 atoms, 256 k-points) on 16 vCPUs (Intel Xeon), summing to 2.0 min.", "r²SCAN relaxation (20 atoms, 6×6×6 k-mesh, spin-polarised, 6 steps): 12 s on 16 vCPUs (Intel Xeon).", "r²SCAN single point with band energies, 2 runs (20 atoms, 8×8×8 k-mesh, spin-polarised): 14 s (bands at 24 k-points) and 26 s (bands at 57 k-points) on 16 vCPUs (Intel Xeon).", "Together these used 50 vCPU-minutes."]}}